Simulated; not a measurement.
{"formula": "Sb2AsS2", "space_group": "C2/m", "property": "band gap under pressure", "method": {"name": "r²SCAN+rVV10, from cells of slightly less and more volume with the shape and atoms relaxed, at 0 K", "program": "dft", "known_error": "In our tests of r²SCAN on nine mostly stiff crystals without moments, the gap's dE/d ln V was on average 1.0 eV from the measured one and its dE/dP 7 meV per GPa, though a soft crystal's error per GPa can be many times that."}, "notes": ["Its molecules, chains or layers are only weakly bound to one another, so the modulus, and any slope per GPa, is rough.", "The slopes leave out spin–orbit coupling, which can change them."], "caution": "The crystal's structure or ground state is in some doubt; see the notes after the results.", "values": {"gap_slope_with_pressure_meV_per_GPa": -102, "gap_slope_with_log_volume_eV": 3.18, "least_direct_gap_slope_with_log_volume_eV": 2.97, "hydrostatic_bulk_modulus_GPa": 31.1}, "structure": {"cell": {"a": 10.886, "b": 3.95, "c": 12.747, "beta": 116.44}, "sites": [["Sb", "4i", 0.0499, 0, 0.3301], ["Sb", "4i", 0.1909, 0, 0.1011], ["As", "4i", 0.3949, 0, 0.5117], ["S", "4i", 0.2037, 0, 0.7369], ["S", "4i", 0.3996, 0, 0.0747]], "relaxed_in": "r²SCAN+rVV10", "starting_structure": "a measured one from the Crystallography Open Database"}, "ground_state": {"method": "r²SCAN+rVV10", "program": "dft", "energy_above_hull_meV_per_atom": 0, "band_gap_eV": 0.35, "band_gap_with_spin_orbit_eV": 0.32, "magnetic_order": "none"}, "notes_on_the_results": {"notes": ["With 1% less and more volume (steps of 0.01 in ln V), and the shape and atoms relaxed, the pressure changes by +0.33 and −0.30 GPa, which is a bulk modulus of 31.1 GPa. Each 1% of volume changes a by 0.45%, b by 0.08% and c by 0.41%, and the angles too.", "The r²SCAN+rVV10 gap changes by −31 meV when squeezed and by +33 meV when stretched, so dE/d ln V is 3.18 eV and dE/dP is −102.3 meV per GPa.", "The least direct gap changes by −29 meV when squeezed and by +30 meV when stretched, so its dE/d ln V is 2.97 eV and its dE/dP is −95.6 meV per GPa.", "The remaining notes are on the crystal's structure and ground state.", "In r²SCAN+rVV10, a gap as narrow as this crystal's is often half the real one, or less."]}, "run_times": {"this_property": ["r²SCAN+rVV10 relaxation in a fixed cell, 7 runs (10 atoms, 180 k-points): from 22 s (1 step) to 95 s (7 steps) on 16 vCPUs, summing to 5.7 min.", "r²SCAN+rVV10 single point with band energies, 3 runs (10 atoms, 120 k-points): from 11 s to 23 s (both of those: bands at 54 k-points) on 16 vCPUs, summing to 50 s.", "Together these used 1.7 vCPU-hours."]}}